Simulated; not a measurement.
{"property": "segregation of a dopant, solute or vacancy to a planar fault", "host": "Ru", "host_structure": "fcc", "fault": "intrinsic stacking fault on (1 1 1)", "guest": "Hf on a site of Ru", "series": ["Guests on sites of Ru at the intrinsic stacking fault on (1 1 1) in fcc Ru"], "definition": "A segregation energy is that of the cell with the guest at a site, less that with it at the reference, 12.0 Å from the fault's middle. A negative one means that the fault binds the guest.", "method": "r²SCAN in VASP 6.6.1, with plane waves and PAW, in a fixed periodic cell of 132 sites, in which the faults lie 24 Å apart and the guest 9.3 Å from its images. The learned potential PET-MAD, which knows no charge, relaxed 15 starts, with the guest or its neighbours pushed off each site. r²SCAN relaxed every atom, from each ideal site, with no shake to break a start's symmetry. It took the PAW files Ru and Hf_sv_GW, and our own optimiser moved the atoms. Any Bader charges are critic2's, on VASP's grid, and any moments are within the PAW spheres. The plane waves had a cutoff of 390 eV, with Gaussian smearing of 0.2 eV, and energies are taken to zero width. It was relaxed on 4×4×1 k-points, and its energy is on 7×7×2. Each final structure was run with and without spin, on the coarser mesh, and the lower state kept. PBEsol and RPBE repeated the main sites as single points on r²SCAN's structures, at 390 and 390 eV. The structures were scaled by 0.993 for PBEsol and 1.009 for RPBE, which brings the pure host to that functional's own volume. There is no spin–orbit coupling, and no vibration or temperature. Neighbours are listed out to 3.27 Å, or to 1.22 times the nearest one's distance if that is more. The clean fault's and the perfect crystal's values are from smaller cells, with their own meshes and cutoffs.", "known_errors": "No segregation energy has been checked directly. The changes that they imply in an intrinsic fault's energy missed their check against four measured alloys of Cu and Ag, with 5 to 10% of solute: all fell, as measured, but the median error was 75% (8 mJ/m²), and the three of Cu fell too far. Wider or longer cells, or denser k-meshes, moved the energies of ten substitutional solutes in nonmagnetic elemental metals by 0.005 eV (5%) on average, and at most by 0.02. Larger cells weren't tried in compounds. A search with three times the starts and no symmetry changed one of 13 cases drawn at random, none of them an interstitial, by over 0.01 eV. That was Ni in TiN, by 0.06, which can leave its site in several directions. A metal's expansion is an estimate, corrected by the finer mesh's stress and a guessed stiffness, and can differ by 0.05 Å from its relaxed structure's. Any checks and tests that are quoted were made in another program, our DFT code, on like cells. On six nonmagnetic solutes in metals, the two programs' segregation energies differed on average by 0.005 eV (6%) in r²SCAN, and 0.006 (9%) in PBEsol and RPBE.", "segregation_energy_on_the_site_nearest_the_fault's_middle_eV": {"r2SCAN": 0.456, "PBEsol": 0.45, "RPBE": 0.448}, "agreement": "The methods agree on the sign. They span 0.008, or 2% of their mean size.", "lowest_site_near_the_fault": {"height_ang": -5.43, "segregation_energy_eV": {"r2SCAN": -0.086, "PBEsol": -0.089, "RPBE": -0.081}}, "sites": [{"height_ang": -1.05, "segregation_energy_eV": {"r2SCAN": 0.456, "PBEsol": 0.45, "RPBE": 0.448}, "r2SCAN": {"without_the_guest": {"stacking": "hexagonal", "neighbours_ang": "3 Ru at 2.614, 3 Ru at 2.658, 6 Ru at 2.677"}, "neighbours_ang": "3 Ru at 2.705, 6 Ru at 2.717, 3 Ru at 2.728", "move_off_the_site_ang": 0.05, "bader_charge_e": 1.6, "segregation_on_the_coarser_mesh_eV": 0.428}}, {"height_ang": -3.22, "segregation_energy_eV": {"r2SCAN": 0.091, "PBEsol": 0.078, "RPBE": 0.087}, "r2SCAN": {"without_the_guest": {"stacking": "cubic", "neighbours_ang": "3 Ru at 2.658, 6 Ru at 2.677, 3 Ru at 2.696"}, "neighbours_ang": "3 Ru at 2.740, 6 Ru at 2.748, 3 Ru at 2.759", "move_off_the_site_ang": 0.06, "bader_charge_e": 1.6, "segregation_on_the_coarser_mesh_eV": 0.109}}, {"height_ang": -5.43, "segregation_energy_eV": {"r2SCAN": -0.086, "PBEsol": -0.089, "RPBE": -0.081}, "r2SCAN": {"without_the_guest": {"stacking": "cubic", "neighbours_ang": "3 Ru at 2.666, 6 Ru at 2.677, 3 Ru at 2.696"}, "neighbours_ang": "6 Ru at 2.749, 3 Ru at 2.762, 3 Ru at 2.781", "move_off_the_site_ang": 0.0, "bader_charge_e": 1.6, "segregation_on_the_coarser_mesh_eV": -0.083}}, {"height_ang": -9.79, "segregation_energy_eV": {"r2SCAN": -0.012}, "r2SCAN": {"without_the_guest": {"stacking": "cubic", "neighbours_ang": "9 Ru at 2.676, 3 Ru at 2.682"}, "neighbours_ang": "6 Ru at 2.750, 6 Ru at 2.769", "move_off_the_site_ang": 0.0, "bader_charge_e": 1.6, "segregation_on_the_coarser_mesh_eV": -0.006}}, {"height_ang": -11.97, "role": "the reference", "stands_at_eV": 0.0, "r2SCAN": {"without_the_guest": {"stacking": "cubic", "neighbours_ang": "12 Ru at 2.676"}, "neighbours_ang": "6 Ru at 2.748, 6 Ru at 2.769", "move_off_the_site_ang": 0.0, "bader_charge_e": 1.6}}], "change_in_the_fault's_energy_for_each_percent_of_those_sites_mJ_per_m2": {"about": "It's an estimate for dilute guests spread at random, with no segregation. One part sums the energies on the 6 atomic planes of Ru nearest the fault, and is uncertain by about 1.9, from the reference alone. The other is from the fault's own stress, as each per cent changes the lattice by +0.172%, taken as alike along all axes.", "r2SCAN": 11.6, "its_parts": {"from_the_sites": 23.8, "from_the_lattice": -12.1}}, "relaxation_volume_at_the_reference_from_the_cell's_pressure_r2SCAN_ang3": 7.0, "clean_fault_r2SCAN": {"energy_mJ_per_m2": -605, "expansion_along_the_normal_ang": -0.1, "volume_for_each_site_ang3": 13.51}, "perfect_crystal_r2SCAN": {"space_group": "Fm-3m (225)", "unstrained_cell_to_which_the_indices_refer": {"a_ang": 3.786, "b_ang": 3.786, "c_ang": 3.786, "alpha": 90.0, "beta": 90.0, "gamma": 90.0}, "bulk_modulus_at_fixed_shape_and_sites_GPa": 333}, "structures_r2SCAN": {"about": "The atoms are those nearest the guest, in Å from it, with z along the fault's normal.", "cell_ang": [[8.031, -4.637, 0.0], [0.0, 9.273, 0.0], [0.0, 0.0, 23.945]], "at_a_height_of_-1.05_ang": ["Hf 0.000 0.000 0.000", "Ru 1.360 0.785 2.203", "Ru 0.000 -1.570 2.203", "Ru -1.360 0.785 2.203", "Ru 1.353 2.356 0.046", "Ru 2.717 -0.006 0.046", "Ru -1.363 -2.350 0.046", "Ru 1.363 -2.350 0.046", "Ru -2.717 -0.006 0.046", "Ru -1.353 2.356 0.046", "Ru 1.395 0.805 -2.202", "Ru 0.000 -1.611 -2.202", "Ru -1.395 0.805 -2.202", "Ru -2.663 -1.538 -2.110", "Ru 2.663 -1.538 -2.110", "Ru 0.000 3.075 -2.110", "Ru -2.669 -1.541 2.156", "Ru 2.669 -1.541 2.156", "Ru 0.000 3.082 2.156", "Ru 0.000 0.000 4.288", "Ru -1.333 -0.769 -4.336", "Ru 0.000 1.539 -4.336", "Ru 1.333 -0.769 -4.336", "Ru 2.687 3.081 -2.124", "Ru 4.012 0.787 -2.124", "Ru -1.324 -3.868 -2.124", "Ru 1.324 -3.868 -2.124", "Ru -4.012 0.787 -2.124", "Ru -2.687 3.081 -2.124", "Ru 1.336 -3.869 2.165"], "at_the_reference": ["Hf 0.000 0.000 0.000", "Ru 1.374 2.380 0.000", "Ru 2.748 0.000 0.000", "Ru -1.374 -2.380 0.000", "Ru 1.374 -2.380 0.000", "Ru -2.748 0.000 0.000", "Ru -1.374 2.380 0.000", "Ru 1.383 0.799 -2.262", "Ru -1.383 -0.799 2.262", "Ru 1.383 -0.799 2.262", "Ru 0.000 -1.597 -2.262", "Ru 0.000 1.597 2.262", "Ru -1.383 0.799 -2.262", "Ru 2.651 1.530 2.168", "Ru -2.651 -1.530 -2.168", "Ru 0.000 -3.061 2.168", "Ru 2.651 -1.530 -2.168", "Ru -2.651 1.530 2.168", "Ru 0.000 3.061 -2.168", "Ru -4.006 -0.785 2.193", "Ru 2.682 3.077 -2.193", "Ru -2.682 -3.077 2.193", "Ru 4.006 0.785 -2.193", "Ru -1.323 -3.861 -2.193", "Ru 2.682 -3.077 2.193", "Ru 1.323 -3.861 -2.193", "Ru 4.006 -0.785 2.193", "Ru -4.006 0.785 -2.193", "Ru -1.323 3.861 2.193", "Ru -2.682 3.077 -2.193"]}, "run_times": ["r²SCAN relaxation of the perfect crystal, in VASP (1 atoms): 294 s on 16 vCPUs (AMD EPYC).", "r²SCAN relaxation of a fault, with single points of it and of the perfect crystal, in VASP (11 atoms): 1,839 s on 32 vCPUs (AMD EPYC).", "a search of a guest's sites and forms on the learned potential PET-MAD (132 atoms): 64 s on 16 vCPUs (AMD EPYC).", "r²SCAN runs of the wide cell without a guest, in VASP, 2 runs (132 atoms): 3,958 to 8,462 s each on 32 vCPUs (AMD EPYC).", "r²SCAN relaxation and single point of a guest at one site, in VASP, 5 runs (132 atoms): 6,197 to 9,012 s each on 32 vCPUs (AMD EPYC, Intel Xeon).", "PBEsol search for the perfect crystal's volume, in VASP (1 atoms): 49 s on 16 vCPUs (AMD EPYC).", "PBEsol single points on r²SCAN's structures, in VASP, 4 runs (132 atoms): 4,167 to 5,359 s each on 32 vCPUs (AMD EPYC).", "RPBE search for the perfect crystal's volume, in VASP (1 atoms): 65 s on 16 vCPUs (AMD EPYC).", "RPBE single points on r²SCAN's structures, in VASP, 4 runs (132 atoms): 4,882 to 6,476 s each on 32 vCPUs (AMD EPYC)."]}